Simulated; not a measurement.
{"formula": "Ca3Ru", "space_group": "Cmcm", "property": "electric field gradients and quadrupole couplings", "method": {"name": "r²SCAN+rVV10", "program": "dft", "known_error": "In our tests on 74 crystals, 83 quadrupole couplings of various elements lay typically 10% from the measured ones, and within 25% four times in five, though small ones can be far off."}, "notes": ["The gradients are for atoms at rest. Vzz is the tensor's principal value of largest size. A coupling is the size of eQVzz/h, for the isotope's tabulated quadrupole moment Q (Stone, IAEA, INDC(NDS)-0833, 2021). A site's number counts its element's sites in the structure's order."], "caution": "Some of these results are doubtful; see the notes after them.", "values": {"sites": {"Ca1": {"Vzz_1e21_V_per_m2": 1.96, "asymmetry": 0.09, "Vzz_axis": "along c", "isotope": "43Ca", "quadrupole_coupling_size_MHz": 1.93, "highest_NQR_line_MHz": 0.413}, "Ca2": {"Vzz_1e21_V_per_m2": -1.96, "asymmetry": 0.59, "Vzz_axis": "at 44° to its shortest bond (to Ru)", "isotope": "43Ca", "quadrupole_coupling_size_MHz": 1.93, "highest_NQR_line_MHz": 0.398}, "Ru": {"Vzz_1e21_V_per_m2": -1.79, "asymmetry": 0.2, "isotope": "101Ru", "quadrupole_coupling_size_MHz": 19.9, "highest_NQR_line_MHz": 5.93}}}, "structure": {"cell": {"a": 3.809, "b": 13.126, "c": 9.322}, "sites": [["Ca", "4c", 0, 0.0752, 0.25], ["Ca", "8f", 0, 0.3463, 0.0655], ["Ru", "4c", 0, 0.736, 0.25]], "relaxed_in": "r²SCAN+rVV10", "starting_structure": "a calculated one from the Alexandria database"}, "ground_state": {"method": "r²SCAN+rVV10", "program": "dft", "energy_above_hull_meV_per_atom": 149, "magnetic_order": "none"}, "notes_on_the_results": {"notes": ["At Ru, a coarser mesh of k-points may change the gradient by up to a quarter, or by 0.04 × 10²¹ V/m² where it is small."]}, "run_times": {"this_property": ["r²SCAN+rVV10 single point with electric field gradients, 2 runs (8 atoms): 32 s (864 k-points) and 48 s (1,920 k-points) on 16 vCPUs (Intel Xeon)."]}}